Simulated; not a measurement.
{"formula": "ZrS2", "space_group": "P6_3mc", "property": "spin–orbit splittings at the band edges", "method": {"name": "r²SCAN with spin–orbit coupling", "program": "dft", "known_error": "In our tests on 11 semiconductors with no atom heavier than tellurium, r²SCAN's split-off energies were typically 5% under the measured ones (in Carrier and Wei, arXiv:cond-mat/0403409), while its gaps are usually too narrow, and its spin splittings have had only one test against measurement (Sakano et al., arXiv:1205.3005)."}, "notes": ["The bands, and so the gap, were made self-consistent with spin–orbit coupling, with no atom moved.", "Coordinates of k are in the reciprocal axes of the conventional cell.", "The remaining notes are on the crystal's structure and ground state.", "The gap in r²SCAN+rVV10 is typically 20 to 30% too narrow, by our tests."], "values": {"r²SCAN_gap_without_the_coupling_eV": 1.3, "r²SCAN_gap_with_the_coupling_eV": 1.29, "valence_top_at": "near k = (0.06, 0.06, 0)", "conduction_bottom_at": "M", "valence_spin_splitting_meV": 1, "conduction_spin_splitting_meV": 0, "conduction_spin_splitting_coefficient_α_eV_Å": "under 0.05"}, "measured": ["Measured on ZrS2 (1T octahedral layered, P-3m1): band gap 1.68 eV.", "Measured on ZrS2 (phase not stated): band gap 1.7 eV (bulk)."], "structure": {"cell": {"a": 3.677, "c": 11.854}, "sites": [["Zr", "2b", "1/3", "2/3", 0], ["S", "2a", 0, 0, 0.1216], ["S", "2b", "1/3", "2/3", 0.3785]], "relaxed_in": "r²SCAN+rVV10", "starting_structure": "a calculated one from the Open Quantum Materials Database"}, "ground_state": {"method": "r²SCAN+rVV10", "program": "dft", "energy_above_hull_meV_per_atom": 0, "magnetic_order": "none"}, "notes_on_the_results": {"notes": ["Without the coupling, neither edge is a threefold level that lies clear of the other bands, so no split-off energy is given.", "Spins at the valence edge: the band's two branches lie 1.2 meV apart. The edge lies 0.190 Å⁻¹ from Γ, where time reversal makes them meet, and 17 meV higher than the band there. That is more than the splitting, so the edge has been moved by something else, and no linear coefficient describes it.", "Spins at the conduction edge: the band's two branches lie within 1 meV of each other. Near M they have no splitting that is linear in k, or one with a coefficient under 0.05 eV Å. The fit gives about 0.015, which is too small to be resolved here.", "The remaining notes are on the crystal's structure and ground state.", "The crystal's relaxation began in space group Cmc2_1 with 6 atoms in the primitive cell, and ended within 0.03 Å of the higher symmetry of space group P6_3mc."]}, "run_times": {"this_property": ["r²SCAN single point, 2 runs (6 atoms): 6 s (72 k-points) and 10 s (300 k-points) on 4 vCPUs (AMD EPYC).", "r²SCAN single point with band energies, 3 runs (6 atoms, 72 k-points): from 7 s (bands at 27 k-points) to 15 s (bands at 103 k-points) on 4 vCPUs (AMD EPYC), summing to 30 s.", "r²SCAN+SOC single point with band energies (6 atoms, 72 k-points, with a search for the band edges over many further k-points): 19 s on 16 vCPUs (AMD EPYC).", "Together these used 8.1 vCPU-minutes."]}}